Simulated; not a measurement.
{"formula": "MgNiCu4Zn2", "space_group": "P4/mmm", "property": "electric field gradients and quadrupole couplings", "method": {"name": "r²SCAN", "program": "our DFT code", "known_error": "In our tests on 74 crystals, 83 quadrupole couplings of various elements lay typically 10% from the measured ones, and within 25% four times in five, though small ones can be far off."}, "notes": ["The gradients are for atoms at rest. Vzz is the tensor's principal value of largest size. A coupling is the size of eQVzz/h, for the isotope's tabulated quadrupole moment Q (Stone, IAEA, INDC(NDS)-0833, 2021). A site's number counts its element's sites in the structure's order.", "The gradient at Ni is less sure than the known error says. In our repeats of gradients over 0.3 × 10²¹ V/m² that passed our other checks, our DFT code's and VASP's sizes differed by over a quarter at 17 of 48 sites of Ni and 12 of 44 of Ir, against 4% of all others."], "caution": "Some of these results are doubtful; see the notes after them.", "values": {"sites": {"Mg": {"Vzz_1e21_V_per_m2": 0.21, "asymmetry": 0.0, "isotope": "25Mg", "quadrupole_coupling_size_MHz": 1.01, "highest_NQR_line_MHz": 0.302}, "Ni": {"Vzz_1e21_V_per_m2": -1.6, "asymmetry": 0.0, "isotope": "61Ni", "quadrupole_coupling_size_MHz": 6.26, "highest_NQR_line_MHz": 3.13}, "Cu": {"Vzz_1e21_V_per_m2": -2.08, "asymmetry": 0.02, "Vzz_axis": "at right angles to c", "isotope": "63Cu", "quadrupole_coupling_size_MHz": 11.1, "highest_NQR_line_MHz": 5.53}, "Zn1": {"Vzz_1e21_V_per_m2": 1.11, "asymmetry": 0.0, "isotope": "67Zn", "quadrupole_coupling_size_MHz": 3.27, "highest_NQR_line_MHz": 0.981}, "Zn2": {"Vzz_1e21_V_per_m2": -0.83, "asymmetry": 0.0, "isotope": "67Zn", "quadrupole_coupling_size_MHz": 2.46, "highest_NQR_line_MHz": 0.737}}}, "structure": {"cell": {"a": 3.802, "c": 6.924}, "sites": [["Mg", "1a", 0, 0, 0], ["Ni", "1d", 0.5, 0.5, 0.5], ["Cu", "4i", 0, 0.5, 0.2641], ["Zn", "1b", 0, 0, 0.5], ["Zn", "1c", 0.5, 0.5, 0]], "relaxed_in": "r²SCAN", "starting_structure": "a calculated one from the Open Quantum Materials Database"}, "ground_state": {"method": "r²SCAN", "program": "our DFT code", "energy_above_hull_meV_per_atom": 84, "magnetic_order": "none"}, "notes_on_the_results": {"notes": ["Among the atoms of Cu, Vzz lies along 2 different directions.", "By Löwdin's projections, Cu's d orbitals hold 9.81 electrons, and dxy + dx²−y² − (dxz + dyz)/2 − dz² is +0.01, with z along the axis of Vzz. These counts move charge from anions to cations, so they compare only between sites with like neighbours, and to about 0.03 electron. A positive imbalance makes Vzz more positive, but uneven p orbitals, which aren't counted, often outweigh it.", "At Mg, Ni, Zn1 and Zn2, a coarser mesh of k-points may change the gradient by up to a quarter, or by 0.04 × 10²¹ V/m² where it is small.", "The remaining notes are on the crystal's structure and ground state.", "The crystal's relaxation moved far from the starting structure."]}, "run_times": {"this_property": ["Our DFT code, r²SCAN single point with electric field gradients (8 atoms, 3,872 k-points): 36 s on 16 vCPUs (Intel Xeon).", "Our DFT code, r²SCAN single point with electric field gradients (8 atoms, 1,960 k-points): 26 s on 4 vCPUs (AMD EPYC).", "Our DFT code, r²SCAN single point (8 atoms, 810 k-points): 42 s on 4 vCPUs (Intel Xeon).", "Together these used 14 vCPU-minutes."]}}